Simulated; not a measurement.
{"formula": "U3NbSb5", "space_group": "P6_3/mcm", "property": "magnetic ground state among collinear orders", "method": {"name": "r²SCAN+rVV10", "program": "dft", "known_error": "On compounds of Ce, Yb and the actinides in our tests, it told rightly whether a magnet has a net moment or is an antiferromagnet in 29 of 41, and gave moments to 30 of 43 that have no magnetic order. Its competing phases and elements may have used any of our builds. Put on one zero, their energies agreed within 0.13 meV per atom in nine of ten, but about one magnetic run in fifty ended in another state."}, "notes": ["The moments are spins alone, and a site's is that within a sphere whose radius is about 0.4 of its atom's shortest bond.", "A label such as Sb1 counts that element's sites, in the structure's order.", "The values with spin–orbit coupling rest on a further run, with no atom moved and the spins started along c. All the others leave it out. A small change in an actinide's spin doesn't show that the coupling matters little.", "A partly filled 5f shell has several states in r²SCAN, and a calculation can end in one that is up to 0.1 eV per atom above the lowest, with another gap and another ranking of the magnetic orders. In our tests, r²SCAN's volumes for metals with moments on uranium ran from 4% too small to 7% too large.", "The moments on uranium are the spins alone, without the orbital moment, which opposes the spin and is usually as large or larger. The real moments on uranium, and their order, may be quite different, and in many such metals they vanish.", "DFT can miss strong correlation in the 5f bands of uranium, so the real states at the Fermi level may be quite different.", "r²SCAN+rVV10 can give a metal moments that are too large, or that the real one lacks, and can choose the wrong order."], "caution": "Some of these results are doubtful; see the notes after them.", "structure": {"cell": {"a": 9.243, "c": 6.129}, "sites": [["U", "6g", 0.3834, 0, 0.25], ["Nb", "2b", 0, 0, 0], ["Sb", "4d", "1/3", "2/3", 0], ["Sb", "6g", 0.7354, 0, 0.25]], "relaxed_in": "r²SCAN+rVV10", "starting_structure": "a calculated one from the Materials Project"}, "values": {"magnetic_order": "antiferromagnetic", "kind_of_order_is_decided_in_this_method": true, "net_moment_μB_per_formula_unit": 0.0, "site_moments_μB": {"U": [2.54, -2.54, 2.5, -2.5], "Nb": [0.04, -0.04], "Sb1": [0.09, -0.09, 0.02, -0.02], "Sb2": [0.06, -0.06]}, "with_spin_orbit": {"sizes_of_spin_moments_μB": {"U": 2.31}}, "without_it_on_the_same_k_points": {"sizes_of_spin_moments_μB": {"U": 2.51}}, "list_of_orders": [{"order": "the ground state's order (spins opposed in none of the U–U pairs at 3.75 Å, 1/3 at 4.69 Å, none at 6.11 Å and 2/3 at 6.15 Å)", "energy_meV_per_magnetic_atom": -13.1}, {"order": "spins opposed in none of the U–U pairs at 3.75 Å, 2/3 at 4.69 Å, none at 6.11 Å and 1/3 at 6.15 Å", "energy_meV_per_magnetic_atom": -5.0}, {"order": "spins opposed in none of the U–U pairs at 3.75 Å, 2/3 at 4.69 Å, none at 6.11 Å and 2/3 at 6.15 Å", "energy_meV_per_magnetic_atom": -2.8}, {"order": "parallel spins", "energy_meV_per_magnetic_atom": 0}, {"order": "spins opposed in all of the U–U pairs at 3.75 Å, 1/3 at 4.69 Å, none at 6.11 Å and 2/3 at 6.15 Å", "energy_meV_per_magnetic_atom": 39}]}, "ground_state": {"method": "r²SCAN+rVV10", "program": "dft", "energy_above_hull_meV_per_atom": 0}, "notes_on_the_results": {"notes": ["By their coarse meshes of k-points, the list's energies can be several meV off.", "Spins are parallel out to 3.75 Å, and opposed in 1/3 of the U–U pairs at 4.69 Å and in 1/3 at 4.98 Å. The spins form (100) layers 1.9 to 3.1 Å apart, three up and three down.", "This is the lowest state found from 15 collinear starts. The list's distances and energies, per U, are from rougher runs with fewer k-points, on the structure relaxed from parallel spins. With the two compared states relaxed and with the full k-points, this state lies 17.7 meV per U below parallel spins. The list leaves out further states, from +9.3 up.", "In its magnetic order, a distortion strains the crystal by up to 0.2% and shifts atoms by up to 0.03 Å, which is averaged out in the structure that is given.", "Spin–orbit coupling takes the ground state's density of states at the Fermi level from 0.60 to 0.73 per eV per atom."]}}